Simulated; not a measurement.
{"formula": "Bi3TeBr7", "space_group": "P3m1", "property": "effective masses", "method": {"name": "r²SCAN+rVV10 without spin–orbit coupling or phonons, as the bare bands' conductivity masses, averaged over each edge's carriers at 300 K", "program": "The DFT code and BoltzTraP2 26.3.1", "known_error": "Without spin–orbit coupling, masses in compounds of Tl, Pb, Bi, Po or At can be far off, and in our tests on two lead chalcogenides were about four times the measured ones or more."}, "notes": ["A carrier's mass is the harmonic mean over directions.", "The distance to the next band is the least at one k-point, among the states within 0.1 eV of the edge.", "Spin–orbit coupling on its heavy atoms can change the masses markedly.", "The remaining notes are on the crystal's structure and ground state.", "Without spin–orbit coupling, the gap in r²SCAN+rVV10 of a compound of Pb, Bi or Po can be far wider than the real one, as it is in PbTe and Bi₂Te₃.", "With spin–orbit coupling a gap in r²SCAN+rVV10 is usually too narrow, so it needn't be nearer the real one than the gap without."], "caution": "Some of these results are doubtful; see the notes after them.", "structure": {"cell": {"a": 8.311, "c": 6.489}, "sites": [["Bi", "3d", 0.1639, 0.8361, 0], ["Te", "1a", 0, 0, 0.287], ["Br", "1b", "1/3", "2/3", 0.714], ["Br", "3d", 0.4982, 0.5018, 0.2456], ["Br", "3d", 0.8328, 0.1672, 0.7471]], "relaxed_in": "r²SCAN+rVV10", "starting_structure": "a calculated one, made by putting other elements into a structure from the Materials Project or the Crystallography Open Database and relaxing it with the learned potential PET-OMat"}, "values": {"electron_mass_mₑ": 0.43, "electron_masses_by_direction_mₑ": {"in the ab plane": 0.31, "along c": 1.9}, "electron_density_of_states_mass_mₑ": 0.52, "effective_density_of_conduction_states_at_300_K_per_cm3": 9.5e+18, "conduction_bottom_at": "A", "distance_to_the_next_conduction_band_eV": 0.48, "hole_mass_mₑ": 2.9, "hole_masses_by_direction_mₑ": {"in the ab plane": 2.5, "along c": 4.2}, "hole_density_of_states_mass_mₑ": 3.7, "effective_density_of_valence_states_at_300_K_per_cm3": 1.8e+20, "valence_top_at": "H", "distance_to_the_next_valence_band_eV": 0.21}, "ground_state": {"method": "r²SCAN+rVV10", "program": "dft", "energy_above_hull_meV_per_atom": 14, "magnetic_order": "none"}, "notes_on_the_results": {"notes": ["With spin–orbit coupling the conduction bottom is at Γ, so the electrons' masses may differ from these."]}, "run_times": {"this_property": ["r²SCAN+rVV10 single point with band energies (11 atoms, 36 k-points, bands at 26 k-points): 20 s on 4 vCPUs (AMD EPYC).", "r²SCAN+rVV10 single point with band energies, 4 runs (11 atoms, 36 k-points): from 13 s (bands at 114 k-points) to 33 s (bands at 320 k-points) on 16 vCPUs (AMD EPYC), summing to 90 s.", "BoltzTraP2, band interpolation and Boltzmann transport (11 atoms, 6 bands, 270 irreducible k-points): 4 s on 4 vCPUs (AMD EPYC).", "Together these used 26 vCPU-minutes."]}}